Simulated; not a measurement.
{"formula": "Si2BAs", "space_group": "I-42d", "property": "band gap under pressure", "method": {"name": "r²SCAN, from cells of slightly less and more volume with the shape and atoms relaxed, at 0 K", "program": "dft", "known_error": "In our tests of r²SCAN on nine mostly stiff crystals without moments, the gap's dE/d ln V was on average 1.0 eV from the measured one and its dE/dP 7 meV per GPa, though a soft crystal's error per GPa can be many times that."}, "caution": "The crystal's structure or ground state is in some doubt; see the notes after the results.", "structure": {"cell": {"a": 5.085, "c": 10.043}, "sites": [["Si", "8d", 0.188, 0.25, 0.125], ["B", "4a", 0, 0, 0], ["As", "4b", 0, 0, 0.5]], "relaxed_in": "r²SCAN", "starting_structure": "a calculated one from the Alexandria database"}, "values": {"gap_slope_with_pressure_meV_per_GPa": -15.7, "gap_slope_with_log_volume_eV": 1.78, "least_direct_gap_slope_with_log_volume_eV": 1.78, "hydrostatic_bulk_modulus_GPa": 113}, "ground_state": {"method": "r²SCAN", "program": "dft", "energy_above_hull_meV_per_atom": 20, "band_gap_eV": 0.27, "magnetic_order": "none"}, "notes_on_the_results": {"notes": ["With 1% less and more volume (steps of 0.01 in ln V), and the shape and atoms relaxed, the pressure changes by +1.16 and −1.11 GPa, which is a bulk modulus of 113 GPa. Each 1% of volume changes a by 0.33% and c by 0.33%.", "The r²SCAN gap changes by −18 meV when squeezed and by +17 meV when stretched, so dE/d ln V is 1.78 eV and dE/dP is −15.7 meV per GPa.", "The gap stays direct, so the least direct gap has nearly the same slope.", "The remaining notes are on the crystal's structure and ground state.", "In r²SCAN, a gap as narrow as this crystal's is often half the real one, or less."]}, "run_times": {"this_property": ["r²SCAN relaxation in a fixed cell, 5 runs (8 atoms, 288 k-points): from 9 s (1 step) to 19 s (3 steps) on 4 vCPUs (AMD EPYC), summing to 64 s.", "r²SCAN single point with band energies, 3 runs (8 atoms, 200 k-points, bands at 100 k-points): 13 to 21 s each on 4 vCPUs, summing to 47 s.", "Together these used 7.4 vCPU-minutes."]}}